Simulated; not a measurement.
{"formula": "Sr2CaSn8", "space_group": "C2/m", "property": "plasma frequency and Fermi velocity", "method": {"name": "r²SCAN", "program": "The DFT code and BoltzTraP2 26.3.1", "known_error": "In our tests on 28 metals, its plasma frequencies missed the measured ones by 13% in the median and were mostly too high, most of all in the magnets Fe and FeSn, at 1.7 and 2.6 times the measured."}, "notes": ["BoltzTraP2 interpolated the bands from 10953 irreducible k-points. The sums over the Fermi surface are at 300 K, without spin–orbit coupling. The plasma frequency is Drude's, unscreened. All electrons are taken to have one mean free path λ, which isn't calculated. Correlations that make electrons heavier are left out.", "The remaining notes are on the crystal's structure and ground state.", "r²SCAN puts grey tin, the reference for Sn, about 0.1 eV per atom too far below white tin, the metal (against the real difference in Mehl et al., arXiv:2010.07168). So a metal's formation energy can be about 0.1 eV too high for each Sn atom, as our fit to measured intermetallics also finds, with a wide scatter. That changes its energy above the hull only where elemental Sn is a competing phase."], "values": {"plasma_frequency_eV": 3.12, "rms_fermi_velocity_1e5_m_per_s": 6.05, "resistivity_times_mean_free_path_1e-16_ohm_m2": 32.4, "lowest_plasma_frequency_eV": 2.73, "highest_plasma_frequency_eV": 3.68, "resistivity_times_mean_free_path_along_best_axis_1e-16_ohm_m2": 23.4, "resistivity_times_mean_free_path_along_worst_axis_1e-16_ohm_m2": 40.5}, "structure": {"cell": {"a": 17.251, "b": 6.391, "c": 6.312, "beta": 99.4}, "sites": [["Sr", "4i", 0.3282, 0, 0.1709], ["Ca", "2a", 0, 0, 0], ["Sn", "4i", 0.0869, 0, 0.5978], ["Sn", "4i", 0.4784, 0, 0.7512], ["Sn", "8j", 0.1694, 0.2556, 0.3173]], "relaxed_in": "r²SCAN", "starting_structure": "a calculated one from the Alexandria database"}, "ground_state": {"method": "r²SCAN", "program": "dft", "energy_above_hull_meV_per_atom": 117, "magnetic_order": "none"}, "notes_on_the_results": {"notes": ["The plasma frequency is 3.68 eV at 22° from the normal to the ab plane, 2.86 along b and 2.73 at 3° from [10−1], with a root mean square of 3.12. On their own k-mesh, these sums have 0.32 states per eV and atom at the Fermi level.", "The resistivity times λ is 23.4 × 10⁻¹⁶ Ω m² at 25° from the normal to the ab plane, 39.6 along b and 40.5 at 6° from [10−1], with a harmonic mean of 32.4."]}, "run_times": {"this_property": ["r²SCAN single point with band energies, 16 runs (11 atoms, 135 k-points): from 14 s (bands at 72 k-points) to 4.9 min (bands at 2,191 k-points) on 16 vCPUs, summing to 21 min.", "BoltzTraP2, band interpolation and Boltzmann transport, 4 runs (11 atoms, 5 bands): from 4 s (168 irreducible k-points) to 8 s (1,282 irreducible k-points) on 4 vCPUs (AMD EPYC), summing to 21 s.", "BoltzTraP2, band interpolation and Boltzmann transport, 2 runs (11 atoms, 5 bands): 56 s (3,783 irreducible k-points) and 4.6 min (10,953 irreducible k-points) on 32 vCPUs (AMD EPYC).", "Together these used 8.5 vCPU-hours."]}}